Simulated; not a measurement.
{"formula": "Mn3Ge", "space_group": "Pm-3m", "property": "dilute substitutional solute", "of": {"solute": "Hf"}, "method": {"name": "r²SCAN supercell, relaxed in a fixed cell and corrected for its strain", "program": "dft", "known_error": "In pure non-magnetic metals, plain r²SCAN missed 22 measured heats of solution by 0.13 eV on average and up to 0.5, 32 changes of volume by 0.6 Å³ and up to 3.8, with transition metals' the worst, and 18 bindings with a vacancy by 0.07 eV and up to 0.2, and all three heats at saturation were 0.3 to 0.7 eV too high; no compound was checked; no magnet was checked in this functional."}, "notes": ["One atom of Hf took the place of one of Mn or Ge in an antiferromagnetic supercell of 64 atoms that repeats every 10.7 Å, and the atoms were relaxed in the fixed cell. Each of three unlike sites was calculated.", "The remaining notes are on the crystal's structure and ground state.", "A real form can lie above another if it is made at high pressure or temperature. DFT can also misrank two forms, as r²SCAN puts rutile above anatase, and hcp Co above bcc.", "A non-collinear magnetic order, of which none was calculated, may be lower.", "r²SCAN can give a metal moments that are too large, or that the real one lacks, and can choose the wrong order.", "r²SCAN's large moments on Mn made several metals' volumes over 5% too large in our tests."], "caution": "The crystal's structure or ground state is in some doubt; see the notes after the results.", "values": {"replaces": "Mn", "heat_of_solution_from_its_element_eV": -0.05, "chemical_potential_of_the_replaced_atom_for_that_heat_from_its_element_eV": -0.05, "heat_of_solution_at_saturation_eV": 1.32, "change_of_volume_Å3_per_solute_atom": 12.3, "solute_moment_μB": 0.3}, "structure": {"cell": {"a": 3.809}, "sites": [["Mn", "3c", 0, 0.5, 0.5], ["Ge", "1a", 0, 0, 0]], "relaxed_in": "r²SCAN", "starting_structure": "a calculated one from the Materials Project"}, "ground_state": {"method": "r²SCAN", "program": "dft", "energy_above_hull_meV_per_atom": 21, "magnetic_order": "antiferromagnetic"}, "notes_on_the_results": {"notes": ["Its heat of solution on Mn is −0.05 eV, counted from hcp Hf (space group P6_3/mmc), so dissolving it gives off heat. By these energies the host lies above a mixture of other phases, and so can't grow in equilibrium. The conditions that those would set stand in for its growth, with a chemical potential, counted from the element at 0 K, of −0.05 eV for Mn. The heat would be 0.44 eV on Mn and 0.67 eV on Ge. At saturation the heat on Mn is 1.32 eV, with chemical potentials, counted from the elements at 0 K, of −1.37 eV for Hf and −0.05 eV for Mn, in equilibrium with solid Mn₄Ge from our own calculations, solid Mn₅Ge₂ from the Materials Project and solid HfMnGe from the Materials Project. That heat depends on how stable solid Mn₄Ge really is, for which only a predicted structure was used. The higher the heat at saturation, the less dissolves. The host lies 21 meV per atom above its competing phases of other formulas, and is taken as level with them for the chemical potentials, which is a convention: setting them by the host and some of those phases could move a heat by many times that much.", "With the Hf on Mn, relaxing moves the nearest atoms: 4 Ge by 0.04 to 0.14 Å outwards; 8 Mn by 0.05 Å outwards on average. The Hf ends 0.07 Å off the site, and as nearest neighbours has 4 Ge at 2.73 to 2.83 Å and 8 Mn at 2.75 Å. By the cell's stress and the host's bulk modulus, each atom of Hf would swell the crystal by 12.3 Å³, or 89% of a mean atom's volume. For the fixed cell's strain, 0.03 eV has been taken off its energy there. For a large misfit, larger cells changed the heats by up to 0.2 eV in our three tests, and may change them by more. The Hf has a moment of 0.27 μB. A real solute's may fluctuate or be screened, which this calculation can't show, and its size and heat depend on it. The cell has a net moment of 3.42 μB, along the solute's.", "On Mn the Hf would change the volume by +11.5 Å³, has next to no moment, and has 8 Mn at 2.73 Å and 4 Ge at 2.78 Å. On Ge it would change the volume by +10.6 Å³, has a moment of 0.26 μB, and has 12 Mn at 2.68 to 2.82 Å.", "No site between the atoms was calculated. Each cell was relaxed again after the Hf had been pushed 0.3 Å off its place, so that no symmetry could hold it. That gained no more than 0.02 eV. A lower form may still have been missed. Zero-point motion and the entropy of vibrations are left out.", "The remaining notes are on the crystal's structure and ground state.", "Another structure of this formula, one from our own calculations in space group I4/mmm, lies 15 meV per atom below the crystal.", "In its magnetic order, a distortion strains the crystal by up to 1.4% and shifts atoms by up to 0.07 Å, which is averaged out in the structure that is given."]}, "run_times": {"this_property": ["Choice of a supercell: 3 s on 16 vCPUs (AMD EPYC).", "r²SCAN single point, 6 runs (spin-polarised): from 14 s (8 atoms, 1,536 k-points) to 9.8 min (64 atoms, 192 k-points) on 16 vCPUs (AMD EPYC), summing to 23 min.", "r²SCAN relaxation in a fixed cell, 9 runs (64 atoms, 16 k-points, spin-polarised): from 83 s (5 steps) to 5.6 min (8 steps) on 16 vCPUs (AMD EPYC), summing to 24 min.", "Together these used 12 vCPU-hours.", "Its runs, timed or not, include those on the perfect crystal, but not any shared ones behind its elements' energies and its competing phases."]}}